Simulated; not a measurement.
{"material": "RbTe2O6", "space_group": "Fd-3m (227)", "method": "Plane-wave PAW DFT in our DFT code, on a perfect, fully ordered crystal, which may really be disordered, or stable only at another pressure or temperature. The main method, r²SCAN, relaxed it at 0 K within its space group, and searched its primitive cell for a lower electronic or magnetic state. Its Fermi surface is in r²SCAN, PBEsol, LAK (the meta-GGA of Lebeda, Aschebrock and Kümmel), HSE06 and r²SCAN with spin–orbit coupling, all from that structure and any moments, with no further search. Spin–orbit coupling is left out unless it's named. The interpolated bands were cut into sheets at a row of energies, for a thermal mean at 295 K, and Chambers's formula was summed over the electrons' semiclassical orbits on them, without magnetic breakdown. Except in any section on phonons, the scattering isn't calculated. Every state is assumed to have either the same mean free path λ or the same relaxation time, whose size then cancels from the weak-field Hall coefficient.", "definitions": "The Hall tensor R is that of E = (R B) × J, and is negative for electrons. Its mean is a third of its trace. The Hall density is 1/|eR|, from that mean, and counts the carriers only for a single round pocket. ρλ is the resistivity times an equal path, and its mean is that of the mean conductivity. The Hall mobility is the size of the mean R over the mean resistivity, so in an anisotropic metal it mixes directions. It's left out where the anisotropy is extreme, or puts it above the mobility for every choice of axes. The ballistic conductance is per area of the named plane. x lies along a, y in the plane of a and b, and z at right angles to both.", "tests": "Our tests, as shares of a Hall tensor's largest component (or of 0.5e-10 m³/C, if that is more), for assumed scattering: in the main method, finer meshes and sheets moved about 4,000 metals' tensors at 0 K by a median 0.3%, about one in 100 by over 10%, and the worst by 56%. Our own sum over the triangles stands in for the orbits where the usual sheets failed, where ρλ differs over tenfold between directions, or where the tensors at 0 and 295 K lie very far apart. In PBEsol, VASP with BoltzTraP2 repeated 131 cells of up to 8 atoms within a median 2.5% for equal paths and 5% for equal times, though a tenth were over about 20% off, and the worst 73%. The finer settings moved the mean transverse magnetoresistance at 100 T nm by a median 0.3% of itself and up to 20%, where it's over 0.001%. HSE06's k-mesh is twice as coarse as the others', and neither it nor the phonons' meshes were tested.", "lab_check": "Our Hall coefficients missed their lab check, which was fixed beforehand for equal paths. In 15 nonmagnetic compounds at room temperature, two of them silicides and none an aluminide, the main method's differed from the measured ones by a median 59%, with one sign wrong, and 5 of 14 elements' signs were wrong too. For equal times the compounds' differed by 57%, with no sign wrong. With the phonons' own scattering they differed by 39%, with no sign wrong, in the 14 that gave a value. Most of the measurements are of films or were read off figures, and three doubtful ones were left out. Other studies of three of our worst misses, which we looked for only afterwards, differ from those used by up to tenfold and lie nearer to ours, so these figures may overstate our errors up to twofold.", "doubts": ["Some of these results are doubtful; see the notes after them."], "with_the_phonons'_scattering": "Its phonons weren't calculated, so its stability is unchecked too.", "Hall_coefficient_at_295_K_for_assumed_scattering_1e-10_m3_C": {"r²SCAN": {"equal_mean_free_paths": 44.9, "equal_relaxation_times": -17.4}, "PBEsol": {"equal_mean_free_paths": 40.9, "equal_relaxation_times": -19.8}, "LAK": {"equal_mean_free_paths": 48.0, "equal_relaxation_times": -14.6}, "HSE06": {"equal_mean_free_paths": 50.4, "equal_relaxation_times": -12.3}, "r²SCAN with spin–orbit coupling": {"equal_mean_free_paths": 45.8, "equal_relaxation_times": -20.7}}, "its_mean_for_equal_paths": {"sign": "All 5 methods with a value have it positive, though they share that assumption.", "range_across_methods_1e-10_m3_C": 9.5, "as_percent_of_their_mean_size": 21.0, "equal_times_give_the_opposite_sign_in": ["r²SCAN", "PBEsol", "LAK", "HSE06", "r²SCAN with spin–orbit coupling"]}, "by_band_in_r²SCAN_for_equal_paths": {"about": "The bands near the Fermi level, upwards in energy, but for those with next to no part. Two that a screw axis sticks together on a face of the zone count as one.", "bands": [{"percent_of_the_conductivity": 50.9, "part_of_the_mean_Hall_coefficient_1e-10_m3_C": 153.0}, {"percent_of_the_conductivity": 49.1, "part_of_the_mean_Hall_coefficient_1e-10_m3_C": -108.0}]}, "magnetoresistance": {"about": "The rise of the resistivity in a field, in % and to no finer than 0.001, for equal paths. It depends only on the field times the path. A mean is over fields and currents along x, y and z. These values have no lab check.", "transverse_mean": {"r²SCAN": {"100 T nm": 8.7, "1000 T nm": 290.0}, "PBEsol": {"100 T nm": 7.8, "1000 T nm": 270.0}, "LAK": {"100 T nm": 9.3, "1000 T nm": 310.0}, "HSE06": {"100 T nm": 9.5, "1000 T nm": 320.0}, "r²SCAN with spin–orbit coupling": {"100 T nm": 8.3, "1000 T nm": 290.0}}, "longitudinal_mean": {"r²SCAN": {"100 T nm": 1.1, "1000 T nm": 11.0}, "PBEsol": {"100 T nm": 1.1, "1000 T nm": 12.0}, "LAK": {"100 T nm": 1.1, "1000 T nm": 10.0}, "HSE06": {"100 T nm": 1.1, "1000 T nm": 10.0}, "r²SCAN with spin–orbit coupling": {"100 T nm": 1.0, "1000 T nm": 11.0}}}, "Fermi_surface": {"r²SCAN": {"rho_lambda_1e-16_ohm_m2": 151.0, "mean_speed_1e5_m_s": 6.08, "ballistic_conductance_1e15_S_m2": {"(001)": 0.0461, "(110)": 0.0506, "(111)": 0.0523}}, "PBEsol": {"rho_lambda_1e-16_ohm_m2": 140.0, "mean_speed_1e5_m_s": 5.68, "ballistic_conductance_1e15_S_m2": {"(001)": 0.0505, "(110)": 0.0549, "(111)": 0.056}}, "LAK": {"rho_lambda_1e-16_ohm_m2": 161.0, "mean_speed_1e5_m_s": 6.21, "ballistic_conductance_1e15_S_m2": {"(001)": 0.0431, "(110)": 0.0476, "(111)": 0.0495}}, "HSE06": {"rho_lambda_1e-16_ohm_m2": 162.0, "mean_speed_1e5_m_s": 7.08, "ballistic_conductance_1e15_S_m2": {"(001)": 0.0429, "(110)": 0.0473, "(111)": 0.0492}}, "r²SCAN with spin–orbit coupling": {"rho_lambda_1e-16_ohm_m2": 153.0, "mean_speed_1e5_m_s": 5.95, "ballistic_conductance_1e15_S_m2": {"(001)": 0.0457, "(110)": 0.05, "(111)": 0.0515}}}, "at_0_K": {"Hall_coefficient_1e-10_m3_C": {"r²SCAN": {"equal_mean_free_paths": 52.3, "equal_relaxation_times": -14.1}, "PBEsol": {"equal_mean_free_paths": 48.2, "equal_relaxation_times": -17.0}, "LAK": {"equal_mean_free_paths": 56.5, "equal_relaxation_times": -10.2}, "HSE06": {"equal_mean_free_paths": 56.3, "equal_relaxation_times": -9.03}, "r²SCAN with spin–orbit coupling": {"equal_mean_free_paths": 53.6, "equal_relaxation_times": -16.7}}, "largest_change_of_a_component_with_finer_meshes_and_sheets_in_r²SCAN": {"equal_mean_free_paths": {"1e-10_m3_C": 0.1, "percent_of_the_largest_component": 0.2}, "equal_relaxation_times": {"1e-10_m3_C": 0.051, "percent_of_the_largest_component": 0.4}}}, "copper_calculated_likewise": {"Hall_coefficient_at_295_K_1e-10_m3_C": {"with_the_phonons'_scattering": {"r²SCAN": -0.399, "PBEsol": -0.389, "RPBE": -0.477}, "equal_mean_free_paths": {"r²SCAN": -0.357, "PBEsol": -0.358, "LAK": -0.35, "HSE06": -0.375}, "equal_relaxation_times": {"r²SCAN": -0.452, "PBEsol": -0.453, "LAK": -0.444, "HSE06": -0.472}}, "transverse_magnetoresistance_at_100_T_nm_percent": {"r²SCAN": 0.027, "PBEsol": 0.027, "LAK": 0.027, "HSE06": 0.028}}, "structure_in_r²SCAN": {"conventional_cell": {"lengths_A": [10.4028, 10.4028, 10.4028], "angles_deg": [90.0, 90.0, 90.0]}, "primitive_vectors_A": [[0.0, 5.2014, 5.2014], [5.2014, 0.0, 5.2014], [5.2014, 5.2014, 0.0]], "fractional_sites": [["Rb", 0.75, 0.75, 0.75], ["Rb", 0.5, 0.5, 0.5], ["Te", 0.125, 0.125, 0.125], ["Te", 0.125, 0.125, 0.625], ["Te", 0.125, 0.625, 0.125], ["Te", 0.625, 0.125, 0.125], ["O", 0.4432, 0.0568, 0.0568], ["O", 0.0568, 0.4432, 0.4432], ["O", 0.0568, 0.4432, 0.0568], ["O", 0.4432, 0.0568, 0.4432], ["O", 0.0568, 0.0568, 0.4432], ["O", 0.4432, 0.4432, 0.0568], ["O", 0.8068, 0.1932, 0.8068], ["O", 0.1932, 0.8068, 0.1932], ["O", 0.1932, 0.8068, 0.8068], ["O", 0.8068, 0.1932, 0.1932], ["O", 0.1932, 0.1932, 0.8068], ["O", 0.8068, 0.8068, 0.1932]]}, "notes_on_the_results": {"doubts": ["In r²SCAN, LAK, HSE06 and r²SCAN with spin–orbit coupling its Fermi surface is small, so a slight shift of its bands or slight doping could change these values greatly.", "The mean Hall coefficient's sign depends on the scattering: r²SCAN's for equal paths is the opposite of that for equal times, and so may be wrong.", "In r²SCAN its bands' parts of the mean Hall coefficient for equal paths nearly cancel, so unequal scattering could change even its sign."]}, "run_times": ["r²SCAN relaxation of the crystal, with a search for lower electronic states, in our DFT code (18 atoms): 78 s on 32 vCPUs (AMD EPYC).", "r²SCAN Fermi sheets at 295 K, with their orbits in a magnetic field, in our DFT code (18 atoms): 136 s on 16 vCPUs (AMD EPYC).", "r²SCAN Fermi sheets at 0 K, with their orbits in a magnetic field, in our DFT code, 2 runs (18 atoms): 29 to 36 s each on 16 vCPUs (AMD EPYC, Intel Xeon).", "PBEsol Fermi sheets at 295 K, with their orbits in a magnetic field, in our DFT code (18 atoms): 165 s on 16 vCPUs (AMD EPYC).", "PBEsol Fermi sheets at 0 K, with their orbits in a magnetic field, in our DFT code (18 atoms): 16 s on 16 vCPUs (AMD EPYC).", "LAK Fermi sheets at 295 K, with their orbits in a magnetic field, in our DFT code (18 atoms): 145 s on 16 vCPUs (AMD EPYC).", "LAK Fermi sheets at 0 K, with their orbits in a magnetic field, in our DFT code (18 atoms): 32 s on 16 vCPUs (AMD EPYC).", "HSE06 Fermi sheets at 295 K, with their orbits in a magnetic field, in our DFT code (18 atoms): 757 s on 16 vCPUs (Intel Xeon).", "HSE06 Fermi sheets at 0 K, with their orbits in a magnetic field, in our DFT code (18 atoms): 191 s on 16 vCPUs (AMD EPYC).", "r²SCAN with spin–orbit coupling Fermi sheets at 295 K, with their orbits in a magnetic field, in our DFT code (18 atoms): 196 s on 16 vCPUs (AMD EPYC).", "r²SCAN with spin–orbit coupling Fermi sheets at 0 K, with their orbits in a magnetic field, in our DFT code (18 atoms): 64 s on 16 vCPUs (Intel Xeon)."]}